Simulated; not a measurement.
{"formula": "NaErS2", "space_group": "R-3m", "property": "point defect", "of": {"defect": "Na on Er's site"}, "method": {"name": "r²SCAN supercell at one k-point, searched from several starting structures in PBEsol, corrected for its size, and set against HSE06's band edges", "program": "VASP 6.6.1, with our DFT code for the band edges and the permittivity, and pydefect 0.10.1 for the correction", "known_error": "This sort of defect wasn't checked systematically, but donors' levels deeper than 0.1 eV were 0.4 eV from measured ones on average, and anion vacancies' 0.6 eV, and localised holes were up to 0.8 eV too deep; formation energies were 0.5 eV off for Schottky and Frenkel pairs, nearly all in halides, and a like calculation of neutral oxygen vacancies was 0.8 eV off."}, "notes": ["Charges from +2 to −2 were calculated, in a supercell of 48 atoms whose images lie 10.5 Å apart. There, at one mean-value k-point, away from Γ, VASP relaxed 14 defect structures with PBEsol, and then, with r²SCAN, the best at each charge that the defect held. A relaxation stops, often at its first step in the second functional, once it is predicted to gain under 4 meV more in the first or 8 meV in the second, and that gain is counted. One that runs out of steps may have up to 50 meV left. The size correction (after Kumagai and Oba) uses a static permittivity of 8.4 to 14.3 by axis.", "Aligned by the mean electrostatic potential, HSE06's valence-band top lies 0.37 eV below r²SCAN's, and its conduction-band bottom 0.16 eV above r²SCAN's, whose gap is 2.72 eV with the supercell's settings. The 4f electrons of Er are held in the core, so any band edge, level or trapping that they would bring is left out. Unless it is said below, a deep level stays put while those edges move, so its depth changes by that edge's shift.", "The remaining notes are on the crystal's structure and ground state.", "Er is calculated as trivalent, with its 4f electrons held in the core, so their moment and levels are left out. Its PAW file is pslibrary's, regenerated with an added f projector that was set by agreement with VASP.", "The gap in r²SCAN is usually too narrow, but the 4f levels that are left out, above all Pr's and Tb's, can really lie inside a wide gap, and make the real one narrower still."], "caution": "Some of these results are doubtful; see the notes after them.", "structure": {"cell": {"a": 3.931, "c": 19.821}, "sites": [["Na", "3a", 0, 0, 0], ["Er", "3b", 0, 0, 0.5], ["S", "6c", 0, 0, 0.2421]], "relaxed_in": "r²SCAN", "starting_structure": "a measured one from the Crystallography Open Database"}, "values": {"host_band_gap_eV": 3.25, "stable_charges": [0, -1, -2], "transition_levels": [{"charges": "0/-1", "above_valence_band_eV": null, "below_conduction_band_eV": null}, {"charges": "-1/-2", "above_valence_band_eV": 0.85, "below_conduction_band_eV": 2.4, "kind": "hole localised at the defect"}], "formation_energy_with_fermi_level_at_valence_band_top_eV": {"0": 2.06, "-1": 2.39, "-2": 3.24}, "formation_energy_with_fermi_level_in_mid_gap_eV": -0.01, "growth_for_these_energies": {"favours_the_defect": "most", "chemical_potentials_from_elements_at_0_K_eV": {"Na": -1.81, "Er": -6.39}, "in_equilibrium_with": ["solid Na₂S₂ from the Materials Project"]}, "opposite_growth": {"chemical_potentials_from_elements_at_0_K_eV": {"Na": 0.0, "Er": -0.35}, "in_equilibrium_with": ["solid NaEr₅S₆ from Alexandria"], "adds_to_formation_energy_eV": 4.24}, "unpaired_electrons_outside_4f_shells": {"0": 0, "-1": 1, "-2": 0}, "capture_of_a_carrier": {"charge_before": -1, "captures": "electron", "zero_phonon_line_eV": 2.4, "relaxation_energy_eV": 0.49, "mean_phonon_energy_meV": 25, "huang_rhys_factor": 19.2, "classical_barrier_to_nonradiative_capture_eV": 1.88, "emission_peak_if_radiative_eV": 1.92, "emission_width_at_300_K_eV": 0.39}}, "ground_state": {"method": "r²SCAN", "program": "our DFT code", "energy_above_hull_meV_per_atom": 0, "magnetic_order_without_4f_moments": "none"}, "notes_on_the_results": {"notes": ["The level (0/−1) isn't settled, since if the localised hole comes out too deep, it comes out too near the valence band. The crossing (0/−2) doesn't depend on that, and lies 0.59 eV above the valence-band top. At the level (−1/−2) the hole is localised on a single S (one with 2 Er and 4 Na neighbours). Its energy is taken from the orbital that it empties, in the distorted cell with that orbital filled, since r²SCAN would spread it out, and moves with the valence-band top from r²SCAN to HSE06.", "At a charge of −2, it has 6 S at 2.85 to 2.87 Å, where Er had 6 S at 2.72 Å. At a charge of 0, it has 6 S at 2.62 to 2.94 Å, where Er had 6 S at 2.72 Å, and lies 0.5 Å off the site, and 2 S atoms have moved 0.8 Å towards the defect's site, and two S have formed a bond of 2.17 Å. At a charge of −1 the defect has the localised hole. 53% of its orbital is on one S, with 20% in all on two more S nearby. The first S's 2 bonds to Er, of 2.66 Å, lengthen by 0.09 Å, and its 4 bonds to Na, of 2.77 to 2.88 Å, lengthen by between 0.07 and 0.17 Å.", "At a charge of −1 the defect can capture an electron from the conduction-band bottom, which frees 2.40 eV. The atoms then move, by 2.5 amu^½ Å in mass-weighted distance, and give 0.49 eV to phonons, so the emission peaks at 1.92 eV. Of that relaxation, 0.22 eV is the correction for the cell's size, mostly for the ions' polarisation beyond it. The motion and its forces are only those within the cell. By the forces that set off that motion, the phonons' mean energy is 25 meV, and so the Huang–Rhys factor is 19. That makes the band 0.26 eV wide at half its height in the cold, and 0.39 eV at 300 K. The two states' parabolas cross 1.9 eV up, which is the classical barrier to capture without light. Any error in HSE06's gap passes into these energies. Stiff modes rule the phonons' mean energy, so the Huang–Rhys factor is a lower bound. In our tests in GaN, this method's emission peaks were 0.15 to 0.9 eV too low.", "These numbers aren't settled, and are only for information. Counted from the valence-band top, the runs put the level (0/−1) at 0.33 eV.", "With the Fermi level less than 1.63 eV below the conduction-band bottom its energy is below zero, so it would form until it had pushed the Fermi level back.", "The charge −1 is stable by only 0.26 eV, which is within this method's error, so it may not be stable at all. This Na has no valence electron left to give once the defect's charge is −2, so at 0 the further holes are on the host's atoms. Only the nearest neighbours are listed, so longer bonds may be left out. HSE06 often makes so wide a gap too narrow, by a few tenths of an eV or, in the widest, by over 2 eV, so levels may lie further from one edge or both than is given, and one just inside the true gap may be missed. The edges' error also passes into the formation energies of charged states, and of those with a shallow or localised carrier.", "The remaining notes are on the crystal's structure and ground state.", "Learned potentials relaxed some other structures of this formula and put them higher, and DFT didn't calculate them, so one may still be lower."]}, "run_times": {"this_property": ["Our DFT code, r²SCAN single point (4 atoms, 108 k-points): 6 s on 4 vCPUs (Intel Xeon).", "Our DFT code, HSE06 single point with band energies (4 atoms, 108 k-points, bands at 1 k-point): 15 s on 16 vCPUs (Intel Xeon).", "Our DFT code, r²SCAN single point with band energies (4 atoms, 256 k-points, bands at 4 k-points): 7 s on 4 vCPUs (Intel Xeon).", "Our DFT code, r²SCAN DFPT Γ-point phonons, permittivity and Born charges with their ground state (4 atoms, 108 k-points, 256-point k-mesh for the field's response in a reduced basis, 400-point k-mesh for the sum of the electric susceptibility): 86 s on 4 vCPUs (AMD EPYC).", "pydefect, finite-size charge corrections, 20 runs: 2 to 4 s each on 4 vCPUs (AMD EPYC), summing to 52 s.", "Its runs, timed or not, include those on the perfect crystal, and any on an element, but not those behind its hull of competing phases."]}}